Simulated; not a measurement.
{"formula": "C20H34N2NiO10", "space_group": "P-1", "property": "electric field gradients and quadrupole couplings", "method": {"name": "r²SCAN+rVV10", "program": "our DFT code", "known_error": "In our tests on 74 crystals, none a known magnet or with a U, 83 quadrupole couplings lay typically 10% from the measured ones, but small ones can be far off, and in four salts with nearly degenerate d orbitals Fe's Mössbauer splittings were mostly 1.6 to 3 times too large."}, "notes": ["The gradients are for atoms at rest. Vzz is the tensor's principal value of largest size. A coupling is the size of eQVzz/h, for the isotope's tabulated quadrupole moment Q (Stone, IAEA, INDC(NDS)-0833, 2021). A site's number counts its element's sites in the structure's order.", "The gradient at Ni is less sure than the known error says. In our repeats of gradients over 0.3 × 10²¹ V/m² that passed our other checks, our DFT code's and VASP's sizes differed by over a quarter at 17 of 48 sites of Ni and 12 of 44 of Ir, against 4% of all others.", "The gradients are those of the magnetic state, whose order, uneven filling of the orbitals or slight distortion can give a site a gradient or an asymmetry that the structure's symmetry forbids. Where it makes a site's atoms differ, the largest is given. An NQR line leaves out the hyperfine field of that order, which would split it.", "Our tests had no ²H, and no ¹⁴N in a molecule. Where water or a CH₃, NH₃ or NH₄ group turns, a measured coupling is an average, and can be far smaller.", "The remaining notes are on the crystal's structure and ground state.", "Without a U, the gap in r²SCAN+rVV10 of a compound with moments on an open d shell can be several times too narrow.", "r²SCAN+rVV10 can choose the wrong magnetic order, or give one to a crystal that really has none."], "caution": "Some of these results are doubtful; see the notes after them.", "structure": {"cell": {"a": 7.779, "b": 8.413, "c": 9.12, "alpha": 89.79, "beta": 73.07, "gamma": 66.79}, "sites": [["N", "2i", 0.1279, 0.8441, 0.1511], ["H", "2i", 0, 0.757, 0.3581], ["H", "2i", 0.0515, 0.6049, 0.9801], ["H", "2i", 0.0905, 0.3186, 0.2545], ["H", "2i", 0.1085, 0.0169, 0.656], ["H", "2i", 0.1594, 0.3054, 0.815], ["H", "2i", 0.153, 0.0638, 0.2291], ["H", "2i", 0.1567, 0.8837, 0.4461], ["H", "2i", 0.261, 0.5118, 0.5974], ["H", "2i", 0.2613, 0.7551, 0.7609], ["H", "2i", 0.2638, 0.5671, 0.1455], ["H", "2i", 0.3016, 0.5105, 0.8614], ["H", "2i", 0.3371, 0.1277, 0.6786], ["H", "2i", 0.3586, 0.9598, 0.8582], ["H", "2i", 0.3519, 0.9507, 0.3862], ["H", "2i", 0.376, 0.9008, 0.1124], ["H", "2i", 0.4018, 0.6624, 0.0158], ["H", "2i", 0.4525, 0.6624, 0.4231], ["Ni", "1a", 0, 0, 0], ["C", "2i", 0.0443, 0.1469, 0.7201], ["C", "2i", 0.0498, 0.3976, 0.3627], ["C", "2i", 0.1471, 0.5058, 0.5549], ["C", "2i", 0.1853, 0.6272, 0.9367], ["C", "2i", 0.1987, 0.4015, 0.4171], ["C", "2i", 0.2001, 0.1695, 0.7753], ["C", "2i", 0.2414, 0.9237, 0.2066], ["C", "2i", 0.2545, 0.6665, 0.0666], ["C", "2i", 0.291, 0.8645, 0.3514], ["C", "2i", 0.4102, 0.2911, 0.3276], ["O", "2i", 0.1393, 0.7713, 0.849], ["O", "2i", 0.2315, 0.0689, 0.8992], ["O", "2i", 0.4262, 0.6877, 0.3253], ["O", "2i", 0.4431, 0.2012, 0.2045], ["O", "2i", 0.4562, 0.7072, 0.6197]], "relaxed_in": "r²SCAN+rVV10", "starting_structure": "a measured one from the Crystallography Open Database"}, "values": {"sites": {"N": {"Vzz_1e21_V_per_m2": -8.52, "asymmetry": 0.05, "Vzz_axis": "at 73° to its shortest bond (to C)", "isotope": "14N", "quadrupole_coupling_size_MHz": 4.21, "highest_NQR_line_MHz": 3.21}, "H1": {"Vzz_1e21_V_per_m2": 2.63, "asymmetry": 0.04, "isotope": "2H", "quadrupole_coupling_size_MHz": 0.182, "highest_NQR_line_MHz": 0.138}, "H2": {"Vzz_1e21_V_per_m2": 2.75, "asymmetry": 0.06, "isotope": "2H", "quadrupole_coupling_size_MHz": 0.19, "highest_NQR_line_MHz": 0.146}, "H3": {"Vzz_1e21_V_per_m2": 2.85, "asymmetry": 0.02, "isotope": "2H", "quadrupole_coupling_size_MHz": 0.197, "highest_NQR_line_MHz": 0.149}, "H4": {"Vzz_1e21_V_per_m2": 2.69, "asymmetry": 0.06, "isotope": "2H", "quadrupole_coupling_size_MHz": 0.186, "highest_NQR_line_MHz": 0.142}, "H5": {"Vzz_1e21_V_per_m2": 2.74, "asymmetry": 0.07, "isotope": "2H", "quadrupole_coupling_size_MHz": 0.189, "highest_NQR_line_MHz": 0.145}, "H6": {"Vzz_1e21_V_per_m2": 2.73, "asymmetry": 0.06, "isotope": "2H", "quadrupole_coupling_size_MHz": 0.189, "highest_NQR_line_MHz": 0.145}, "H7": {"Vzz_1e21_V_per_m2": 2.64, "asymmetry": 0.05, "isotope": "2H", "quadrupole_coupling_size_MHz": 0.183, "highest_NQR_line_MHz": 0.139}, "H8": {"Vzz_1e21_V_per_m2": 2.88, "asymmetry": 0.05, "isotope": "2H", "quadrupole_coupling_size_MHz": 0.199, "highest_NQR_line_MHz": 0.152}, "H9": {"Vzz_1e21_V_per_m2": 2.31, "asymmetry": 0.19, "isotope": "2H", "quadrupole_coupling_size_MHz": 0.16, "highest_NQR_line_MHz": 0.128}, "H10": {"Vzz_1e21_V_per_m2": 2.66, "asymmetry": 0.06, "isotope": "2H", "quadrupole_coupling_size_MHz": 0.184, "highest_NQR_line_MHz": 0.141}, "H11": {"Vzz_1e21_V_per_m2": 2.51, "asymmetry": 0.07, "isotope": "2H", "quadrupole_coupling_size_MHz": 0.174, "highest_NQR_line_MHz": 0.133}, "H12": {"Vzz_1e21_V_per_m2": 2.7, "asymmetry": 0.08, "isotope": "2H", "quadrupole_coupling_size_MHz": 0.186, "highest_NQR_line_MHz": 0.143}, "H13": {"Vzz_1e21_V_per_m2": 2.13, "asymmetry": 0.22, "isotope": "2H", "quadrupole_coupling_size_MHz": 0.147, "highest_NQR_line_MHz": 0.118}, "H14": {"Vzz_1e21_V_per_m2": 2.62, "asymmetry": 0.07, "isotope": "2H", "quadrupole_coupling_size_MHz": 0.181, "highest_NQR_line_MHz": 0.139}, "H15": {"Vzz_1e21_V_per_m2": 2.68, "asymmetry": 0.08, "isotope": "2H", "quadrupole_coupling_size_MHz": 0.185, "highest_NQR_line_MHz": 0.143}, "H16": {"Vzz_1e21_V_per_m2": 2.68, "asymmetry": 0.09, "isotope": "2H", "quadrupole_coupling_size_MHz": 0.185, "highest_NQR_line_MHz": 0.143}, "H17": {"Vzz_1e21_V_per_m2": 3.56, "asymmetry": 0.15, "isotope": "2H", "quadrupole_coupling_size_MHz": 0.246, "highest_NQR_line_MHz": 0.194}, "Ni": {"Vzz_1e21_V_per_m2": -5.27, "asymmetry": 0.11, "isotope": "61Ni", "quadrupole_coupling_size_MHz": 20.6, "highest_NQR_line_MHz": 10.3}, "C1": {"Vzz_1e21_V_per_m2": 2.65, "asymmetry": 0.18}, "C2": {"Vzz_1e21_V_per_m2": 3.42, "asymmetry": 0.08}, "C3": {"Vzz_1e21_V_per_m2": 3.33, "asymmetry": 0.06}, "C4": {"Vzz_1e21_V_per_m2": 4.17, "asymmetry": 0.28}, "C5": {"Vzz_1e21_V_per_m2": 2.8, "asymmetry": 0.38}, "C6": {"Vzz_1e21_V_per_m2": 3.91, "asymmetry": 0.19}, "C7": {"Vzz_1e21_V_per_m2": 3.1, "asymmetry": 0.26}, "C8": {"Vzz_1e21_V_per_m2": 2.85, "asymmetry": 0.28}, "C9": {"Vzz_1e21_V_per_m2": 3.27, "asymmetry": 0.06}, "C10": {"Vzz_1e21_V_per_m2": 3.75, "asymmetry": 0.31}, "O1": {"Vzz_1e21_V_per_m2": -14.6, "asymmetry": 0.97, "isotope": "17O", "quadrupole_coupling_size_MHz": 9.02, "highest_NQR_line_MHz": 2.4}, "O2": {"Vzz_1e21_V_per_m2": 14.5, "asymmetry": 0.94, "isotope": "17O", "quadrupole_coupling_size_MHz": 9.0, "highest_NQR_line_MHz": 2.4}, "O3": {"Vzz_1e21_V_per_m2": -16.7, "asymmetry": 0.9, "isotope": "17O", "quadrupole_coupling_size_MHz": 10.4, "highest_NQR_line_MHz": 2.79}, "O4": {"Vzz_1e21_V_per_m2": -12.7, "asymmetry": 0.52, "isotope": "17O", "quadrupole_coupling_size_MHz": 7.86, "highest_NQR_line_MHz": 2.25}, "O5": {"Vzz_1e21_V_per_m2": -11.5, "asymmetry": 0.74, "isotope": "17O", "quadrupole_coupling_size_MHz": 7.14, "highest_NQR_line_MHz": 1.97}}}, "ground_state": {"method": "r²SCAN+rVV10", "program": "our DFT code", "energy_above_hull_meV_per_atom": 156, "magnetic_order": "ferromagnetic", "kind_of_order_is_decided_in_this_method": false}, "notes_on_the_results": {"notes": ["By Löwdin's projections, N's p orbital along the axis of Vzz holds 1.62 electrons, and the two across it 1.16 each on average. These counts move charge from anions to cations, so they compare only between sites with like neighbours, and to about 0.03 electron. In our tests such counts followed large changes of a gradient, but not always those of about 10%.", "Where the asymmetry is near 1, Vzz's sign and axis say little.", "The remaining notes are on the crystal's structure and ground state.", "The magnetic order is undecided, since the lowest states are too close to rank with confidence. The spins lie 7.8 Å or more apart and hardly couple, so they would be paramagnetic at all but the lowest temperatures."]}, "run_times": {"this_property": ["Our DFT code, r²SCAN+rVV10 single point with electric field gradients (67 atoms, 80 k-points, spin-polarised): 85 s on 16 vCPUs (AMD EPYC).", "Our DFT code, r²SCAN+rVV10 single point (67 atoms, 80 k-points, spin-polarised): 2.2 min on 16 vCPUs (Intel Xeon).", "Together these used 57 vCPU-minutes."]}}